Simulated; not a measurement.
{"formula": "Mg14CrAl", "space_group": "Amm2", "property": "relaxed structure and formation energy", "method": {"name": "r²SCAN", "program": "dft", "known_error": "On magnetic metals in our tests, it missed measured formation enthalpies by 0.08 eV per atom and volumes by 2% on average. Its competing phases and elements may have used any of our builds. Put on one zero, their energies agreed within 0.13 meV per atom in nine of ten, but about one magnetic run in fifty ended in another state."}, "notes": ["A learned potential took the relaxation's first steps, and DFT finished it. No distortion of lower symmetry was looked for, except any that an order of spins or orbitals brings, so the crystal may be unstable against one.", "The hull is built from a list of measured and predicted phases of these elements, in the same method. Most of those were relaxed by a learned potential and then loosely by DFT, which in a few left the potential's cell as it was.", "In our tests the cohesive energies of 22 transition metals missed by 0.4 eV per atom on average, and a compound carries its elements' errors in proportion.", "The states at the Fermi level are averaged over about 0.1 eV.", "A label such as Mg1 counts that element's sites, in the structure's order.", "The formation energy is relative to hcp Mg, antiferromagnetic bcc Cr and fcc Al.", "The relaxed crystal is itself among the listed phases, one from the Materials Project.", "r²SCAN puts the magnetic metals Cr, Fe and Co too low in energy beside many of their compounds, so one that has been made can seem unstable, most of all where that element is among its competing phases. In our tests, the formation energies of CoSb, Co₂P, Zr₂Co, HfCo₂, FeGe, FeSi and Cr₃Si lay about 0.1 to 0.2 eV per atom above measured ones, but those of Pt's alloys with Cr or Fe (CrPt₃, FePt, FePt₃ and Fe₃Pt) lay about as far below.", "A non-collinear magnetic order, of which none was calculated, may be lower.", "r²SCAN can give a metal moments that are too large, or that the real one lacks, and can choose the wrong order."], "caution": "Some of these results are doubtful; see the notes after them.", "structure": {"cell": {"a": 10.163, "b": 6.212, "c": 10.898}, "sites": [["Mg", "2a", 0, 0, 0.0002], ["Mg", "2a", 0, 0, 0.5], ["Mg", "4c", 0.2522, 0, 0.1651], ["Mg", "4c", 0.2523, 0, 0.6644], ["Mg", "4d", 0, 0.2502, 0.7516], ["Mg", "4e", 0.5, 0.249, 0.748], ["Mg", "8f", 0.259, 0.249, 0.4176], ["Cr", "2b", 0.5, 0, 0.5013], ["Al", "2b", 0.5, 0, 0.0018]], "relaxed_in": "r²SCAN", "before_relaxation": {"source": "a calculated one from the Alexandria database", "space_group": "Amm2", "cell": {"a": 10.245, "b": 6.25, "c": 10.857}, "sites": [["Mg", "2a", 0, 0, 0], ["Mg", "2a", 0, 0, 0.4999], ["Mg", "4c", 0.2532, 0, 0.1664], ["Mg", "4c", 0.255, 0, 0.665], ["Mg", "4d", 0, 0.2499, 0.7514], ["Mg", "4e", 0.5, 0.2488, 0.7477], ["Mg", "8f", 0.2627, 0.2482, 0.4197], ["Cr", "2b", 0.5, 0, 0.5017], ["Al", "2b", 0.5, 0, 0.001]]}}, "values": {"formation_energy_eV_per_atom": 0.038, "energy_above_hull_meV_per_atom": 67, "cohesive_energy_eV_per_atom": 1.9, "band_gap_eV": 0.0, "states_at_fermi_level_per_eV_per_atom": 0.38, "unenhanced_sommerfeld_coefficient_mJ_per_K2_per_mol_of_atoms": 0.91, "density_g_per_cm3": 2.02, "volume_Å3_per_atom": 21.5, "magnetic_order": "antiferromagnetic", "kind_of_order_is_decided_in_this_method": true, "net_moment_μB_per_formula_unit": 0.0, "dimensions_of_bonding": 3, "is_polar": true, "nearest_neighbours_Å": {"Mg–Al": 3.04, "Mg–Cr": 3.04, "Mg–Mg": 3.07}, "neighbours": {"Mg1, Mg2 and Mg5": "12 Mg at 3.10 to 3.19 Å [anticuboctahedron]", "Mg3": "1 Al at 3.08 Å and 11 Mg at 3.10 to 3.16 Å [anticuboctahedron]", "Mg4": "1 Cr at 3.08 Å and 11 Mg at 3.09 to 3.17 Å [anticuboctahedron]", "Mg6": "8 Mg at 3.07 to 3.12 Å, 2 Cr at 3.10 and 3.17 Å and 2 Al at 3.10 and 3.17 Å [anticuboctahedron]", "Mg7": "1 Cr at 3.04 Å, 1 Al at 3.04 Å and 10 Mg at 3.07 to 3.19 Å [anticuboctahedron]", "Cr": "10 Mg at 3.04 to 3.17 Å and 2 Al at 3.11 Å [anticuboctahedron]", "Al": "10 Mg at 3.04 to 3.17 Å and 2 Cr at 3.11 Å [anticuboctahedron]"}, "lowest_mixture_of_other_formulas": [{"formula": "Mg", "share_of_atoms": 0.875}, {"formula": "CrAl", "space_group": "Pm-3m", "share_of_atoms": 0.125, "formation_energy_eV_per_atom": -0.232, "structure_is_by_analogy": true}], "energy_above_that_mixture_meV_per_atom": 67}, "notes_on_the_results": {"notes": ["Another structure of this formula, one from the Materials Project in space group P-6m2, lies 2 meV per atom above the crystal, which counts as a tie, and has nearly the same volume.", "In its magnetic order, a distortion strains the crystal by up to 0.2%, which is averaged out in the structure that is given."]}, "run_times": {"relaxation_and_ground_state": ["The learned potential PET-OMat, first guess at the structure, which DFT may not use (16 atoms): 8 s on 4 vCPUs (AMD EPYC).", "r²SCAN single point (16 atoms, 32 k-points, spin-polarised): 18 s on 4 vCPUs (AMD EPYC).", "r²SCAN single point, 11 runs (spin-polarised): from 10 s (16 atoms, 128 k-points, light settings) to 2.6 min (32 atoms, 378 k-points) on 16 vCPUs, summing to 8.0 min.", "r²SCAN relaxation, 5 runs (spin-polarised, 4 steps): from 52 s (16 atoms, 648 k-points) to 2.8 min (32 atoms, 378 k-points) on 16 vCPUs, summing to 7.7 min.", "r²SCAN single point with band energies (32 atoms, 378 k-points, bands at 117 k-points, spin-polarised): 4.2 min on 16 vCPUs (AMD EPYC).", "Together these used 5.4 vCPU-hours."]}}